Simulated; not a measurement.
{"formula": "C13H18Cl2FeN4O", "space_group": "P1", "property": "magnetic ground state among collinear orders", "method": {"name": "r²SCAN+rVV10", "program": "dft", "known_error": "On insulators without a U in our tests, it told rightly whether a magnet has a net moment or is an antiferromagnet in 124 of 135, missed measured ordered moments by 0.4 μB on average, and gave an order to 9 of 22 that really have none. Its competing phases and elements may have used any of our builds. Put on one zero, their energies agreed within 0.13 meV per atom in nine of ten, but about one magnetic run in fifty ended in another state."}, "notes": ["The moments are spins alone, and a site's is that within a sphere whose radius is about 0.4 of its atom's shortest bond.", "A label such as N2 counts that element's sites, in the structure's order.", "Without a U, the gap in r²SCAN+rVV10 of a compound with moments on an open d shell can be several times too narrow."], "caution": "Some of these results are doubtful; see the notes after them.", "structure": {"cell": {"a": 6.877, "b": 7.389, "c": 8.976, "alpha": 113.81, "beta": 92.17, "gamma": 108.24}, "sites": [["N", "1a", 0, 0, 0], ["N", "1a", 0.0146, 0.209, 0.33], ["N", "1a", 0.3272, 0.7999, 0.0446], ["N", "1a", 0.4802, 0.6246, 0.3233], ["H", "1a", 0.0116, 0.5009, 0.7292], ["H", "1a", 0.064, 0.4818, 0.2884], ["H", "1a", 0.0933, 0.1908, 0.5507], ["H", "1a", 0.1617, 0.8856, 0.8191], ["H", "1a", 0.1943, 0.7308, 0.5631], ["H", "1a", 0.3253, 0.5831, 0.609], ["H", "1a", 0.3403, 0.346, 0.9299], ["H", "1a", 0.3985, 0.4077, 0.7612], ["H", "1a", 0.4402, 0.7561, 0.3745], ["H", "1a", 0.6175, 0.639, 0.2811], ["H", "1a", 0.596, 0.5128, 0.9404], ["H", "1a", 0.5948, 0.1504, 0.967], ["H", "1a", 0.6443, 0.0255, 0.6718], ["H", "1a", 0.7113, -0.0059, 0.2246], ["H", "1a", 0.7382, 0.2508, 0.2533], ["H", "1a", 0.821, 0.11, 0.4811], ["H", "1a", 0.8518, 0.4784, 0.559], ["H", "1a", 0.937, 0.8892, 0.5957], ["Fe", "1a", 0.177, 0.9855, 0.2019], ["C", "1a", 0.0314, 0.9391, 0.8439], ["C", "1a", 0.1476, 0.4265, 0.3573], ["C", "1a", 0.1807, 0.5716, 0.544], ["C", "1a", 0.3494, 0.4341, 0.2943], ["C", "1a", 0.3719, 0.653, 0.9761], ["C", "1a", 0.43, 0.4702, 0.8963], ["C", "1a", 0.7158, 0.087, 0.9264], ["C", "1a", 0.7451, 0.0181, 0.7636], ["C", "1a", 0.8157, 0.1348, 0.217], ["C", "1a", 0.8455, 0.074, 0.0415], ["C", "1a", 0.9067, 0.9426, 0.7211], ["C", "1a", 0.9735, 0.2256, 0.496], ["C", "1a", 0.9915, 0.454, 0.596], ["O", "1a", 0.3894, 0.2704, 0.2174], ["Cl", "1a", 0.3913, 0.0595, 0.4642], ["Cl", "1a", 0.9083, 0.6804, 0.1859]], "relaxed_in": "r²SCAN+rVV10", "starting_structure": "a measured one from the Crystallography Open Database"}, "values": {"magnetic_order": "ferromagnetic", "kind_of_order_is_decided_in_this_method": false, "net_moment_μB_per_formula_unit": 4.0, "magnetisation_T": 0.12, "site_moments_μB": {"N2": 0.03, "Fe": 3.41, "O": 0.04, "Cl1": 0.03, "Cl2": 0.06}, "list_of_orders": [{"order": "spins opposed in none of the Fe–Fe pairs at 6.88 Å, all at 7.39 Å and all at 8.98 Å", "energy_meV_per_magnetic_atom": -0.2}, {"order": "spins opposed in none of the Fe–Fe pairs at 6.88 Å, all at 7.39 Å and none at 8.98 Å", "energy_meV_per_magnetic_atom": -0.2}, {"order": "parallel spins", "energy_meV_per_magnetic_atom": 0}, {"order": "spins opposed in none of the Fe–Fe pairs at 6.88 Å, none at 7.39 Å and all at 8.98 Å", "energy_meV_per_magnetic_atom": 0.0}, {"order": "spins opposed in all of the Fe–Fe pairs at 6.88 Å, all at 7.39 Å and all at 8.98 Å", "energy_meV_per_magnetic_atom": 0.0}]}, "ground_state": {"method": "r²SCAN+rVV10", "program": "dft", "energy_above_hull_meV_per_atom": 175}, "notes_on_the_results": {"notes": ["By their coarse meshes of k-points, the list's energies can be several meV off.", "The lowest orders that were compared lie within 1 meV per magnetic atom of each other, so in this method the crystal would order only below about 10 K, if at all, unless other pairs of spins couple more strongly.", "The magnetic order is undecided, since the lowest states are too close to rank with confidence. One of them has opposed spins and no net moment, and the values are for another.", "No state is clearly lower than this one, of those found from nine collinear starts. The list's distances and energies, per Fe, are from rougher runs with fewer k-points, on the structure relaxed from parallel spins. With the full k-points, and relaxed only where that promised a gain, the best other state (spins opposed in none of the pairs at 6.88 Å, all at 7.39 Å and none at 8.98 Å) lies 0.2 meV per Fe lower. That is so slight that parallel spins are shown by convention. The list leaves out further states, from 0.0 up.", "Other spin states of Fe were relaxed from the one that is given, of a net 4 μB per Fe, with any net moment held. They kept its symmetry, so another distortion could lower them. The state without spin polarisation lies 216 meV per Fe higher. The state of 2 μB lies 577 meV per Fe higher."]}}